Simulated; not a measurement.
{"fragment": "N(CH3)2", "formula": "C2H6N", "face": "hexagonal MoSi₂(10-11)", "about": "Part of a network of reactions for the thermal atomic layer deposition of MoSi2 on itself. The slab was cut from the crystal at rev-vdW-DF2's lattice (a = 4.612, c = 6.600 Å), and is 6.8 Å thick, with its lowest 45% of atoms held and Si outermost. In rev-vdW-DF2 it had the lowest surface energy, by only 0.7%, of 24 endings of 6 low-index faces that aren't polar, each in its smallest cell, at chemical potentials midway between those of the film's equilibria with its two neighbouring solids. In rev-vdW-DF2's tests of this slab with Cl, CO and an adatom, a finer k-mesh than the energies' moved an energy of adsorption by up to 0.02 eV (1.5%), a wider cell (where the site was the same) by 0.02 eV (1.3%), and more held layers by 0.03 eV (2.0%), where the percentages are of those energies' mean size. The solid MoSi2 of a cycle's reactions is the usual form, against which this one's static energy is +0.028 eV an atom in rev-vdW-DF2. The film is taken to be this form of the crystal, though it may grow in another, or be amorphous.", "method": "Plane-wave PAW DFT. rev-vdW-DF2 made the structures and vibrations, from starts that learned potentials proposed, and r²SCAN+rVV10, optB88-vdW and RPBE are single points on those structures. optB88-vdW is close kin to rev-vdW-DF2, so their agreement shows little, and RPBE has no dispersion, so it binds large fragments too weakly. A star marks what is adsorbed. Each fragment is alone in its cell on a clean face, where a film that grows is crowded and rough. Energies are electronic, with no zero-point energy unless they say so. The slab is Mo18Si42, with its lowest 27 atoms held, in a cell of 1.07 nm² by 22.5 Å, with a dipole correction. Its k-mesh is 2×2 shifted for structures and 3×3 for energies, which are extrapolated from a Gaussian smearing of 0.2 eV. Each energy had a search for lower electronic states. rev-vdW-DF2's also tested for a magnet, and the other methods have spin only where it found one. Free molecules and solids were relaxed in rev-vdW-DF2 too, in cells and meshes of their own, and each method has one cutoff for them and the slab. Atoms count as bonded within 1.22 times the sum of their covalent radii plus 0.1 Å, and hollows of different stacking aren't told apart. Wavenumbers are with the slab held still, so by the reduced mass the stretch of a bond to one of its atoms is too low, by up to about half where that atom is much the lighter.", "search": "The learned potential PET-MAD relaxed 112 starts, which were made by docking it at random sites. It then tried 64 changes to the lowest. Another learned potential relaxed 144 more starts. DFT relaxed 4 of the proposed structures.", "known_errors": ["Against 9 binding energies of H, O and small molecules on Ru, Rh and Ir, derived from measurements, the mean absolute error was 0.33 eV (29% of the mean size) in rev-vdW-DF2, 0.49 (43%) in r²SCAN+rVV10, 0.33 (29%) in optB88-vdW and 0.29 (25%) in RPBE. In rev-vdW-DF2, all of them were too strong. RPBE's error is mostly that of NH₃ and two alkanes, which it binds too weakly or not at all. In rev-vdW-DF2, 7 differences between them of over 0.2 eV (0.61 on average) were 25% off, and 100% had the right sign. So rev-vdW-DF2 missed our pass mark (0.2 eV and 25%, with differences under 50% off and 85% right in sign). Trends between faces are barely tested. No measured case had a halogen, a precursor or a large ligand, or was on Mo or a compound.", "A random 75 early fragments were searched again, about three times as hard and from another seed. In rev-vdW-DF2 that found a state over 0.1 eV lower (3% of a mean formation energy) in 6 of them, by at most 0.8 eV. The larger ones among them had had about 50 to 65 starts on PET-MAD, where later ones have 112."], "first_starts_that_became_something_else_on_PET-MAD": {"CH3NCH2* + H*": 7}, "formation_energy_eV": {"reaction": "2 CH4(g) + NH3(g) → N(CH3)2* + 2.5 H2(g)", "rev-vdW-DF2": 0.8, "r²SCAN+rVV10": 0.92, "optB88-vdW": 0.78, "RPBE": 1.94, "range": "1.16 eV, 105% of their mean size (0.14 eV without RPBE)", "signs": "agree"}, "in_rev-vdW-DF2": {"bonded": "N to 2 Si", "bonds_to_the_slab_Å": {"N5–Si(s)": [1.89, 2.05]}, "own_bonds_Å": {"C1–H2": 1.1, "C1–H3": 1.1, "C1–H4": 1.1, "C1–N5": 1.48, "N5–C6": 1.49, "C6–H7": 1.1, "C6–H8": 1.1, "C6–H9": 1.1}, "bader_charge_e": -0.76, "bader_charges_e": {"C1": 0.28, "H2": 0.02, "H3": 0.04, "H4": 0.02, "N5": -1.48, "C6": 0.28, "H7": 0.02, "H8": 0.04, "H9": 0.02}, "work_function_eV": {"clean": 5.07, "with_it": 4.14}, "largest_move_of_a_slab_atom_Å": 0.2, "wavenumbers_cm-1": "117 127 158 179 206 278 296 388 499 879 1002 1072 1094 1136 1196 1381 1407 1417 1425 1440 1442 2921 2925 2989 2991 3031 3036", "poses_and_their_eV_above_it_on_the_structures_mesh": [["N to 2 Si", 0.0], ["N to 1 Mo and 1 Si", 0.09]], "structure_Å": "C1 0.00 0.00 2.16; H2 0.61 -0.54 2.90; H3 -0.52 -0.73 1.53; H4 -0.74 0.62 2.69; N5 0.89 0.86 1.34; C6 1.68 1.73 2.26; H7 1.00 2.37 2.84; H8 2.38 2.35 1.69; H9 2.25 1.08 2.95; Si(s) 0.15 1.78 -0.13; Si(s) 2.06 -0.15 -0.01"}, "run_times": ["a search for a fragment's poses with the learned potential PET-MAD (69 atoms): 532 s on 16 vCPUs (Intel Xeon).", "relaxations with a learned potential, and not DFT (69 atoms): 22 s on one shared H100.", "rev-vdW-DF2 relaxation of a slab, 5 runs (60 to 69 atoms): 35 to 574 s each on 16 vCPUs (AMD EPYC, Intel Xeon).", "rev-vdW-DF2 single point on a slab, with a search for lower electronic states, 4 runs (60 to 69 atoms): 17 to 202 s each on 16 vCPUs (AMD EPYC).", "r²SCAN+rVV10 single point on a slab, with a search for lower electronic states, 2 runs (60 to 69 atoms): 58 to 61 s each on 16 vCPUs (AMD EPYC).", "optB88-vdW single point on a slab, with a search for lower electronic states, 2 runs (60 to 69 atoms): 33 to 101 s each on 16 vCPUs (AMD EPYC, Intel Xeon).", "RPBE single point on a slab, with a search for lower electronic states, 2 runs (60 to 69 atoms): 18 to 34 s each on 16 vCPUs (AMD EPYC, Intel Xeon).", "rev-vdW-DF2 force constants of an adsorbate by finite differences in the DFT code, 2 runs (69 atoms): 233 to 275 s each on 16 vCPUs (AMD EPYC)."]}